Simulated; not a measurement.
{"formula": "ZrW2O8", "space_group": "P2_13", "property": "an insulator's band gap by Slater's half-occupation idea, a semilocal stand-in for GW", "method": {"name": "the DFT-1/2 method, starting from the crystal as relaxed in r²SCAN", "program": "VASP 6.6.1; Quantum ESPRESSO 7.5 for the free atoms' tabulated potentials", "run_in": "PBEsol-1/2", "in_general": "Ferreira, Marques and Teles's method (2008) adds to PBEsol the change in an atom's potential on losing half an electron, cut off to give the widest gap. It is self-consistent, without spin–orbit coupling. Against Tran and Blaha's measured gaps (2017), ours average 0.3 eV too wide for 32 semiconductors (at worst 1.0), and too narrow for five wide-gap oxides (0.5), seven wide-gap halides (1.0), and copper(I) oxide and halides (0.9). Quantum ESPRESSO's atomic code gives that change in the potential, and VASP the levels. Our own scripts trim the change, add it to the PAW data, choose the shells and radii, and find the band edges.", "caveats": ["Its base functional and its rule for d shells were kept here partly because the alternatives overshot measured gaps further, and this crystal may have been among those compared."]}, "structure": {"cell": {"a": 9.21}, "sites": [["Zr", "4a", 0.2516, 0.2516, 0.2516], ["W", "4a", 0.5914, 0.5914, 0.5914], ["W", "4a", 0.8497, 0.8497, 0.8497], ["O", "4a", 0.484, 0.484, 0.484], ["O", "4a", 0.7409, 0.7409, 0.7409], ["O", "12b", 0.036, 0.8064, 0.8166], ["O", "12b", 0.0442, 0.3036, 0.188]], "relaxed_in": "r²SCAN", "starting_structure": "a measured one from the Crystallography Open Database"}, "values": {"band_gap_in_PBEsol-1/2_in_eV": 5.32, "excess_of_the_least_direct_gap_over_the_band_gap_in_PBEsol-1/2_in_eV": 0.03}, "notes_on_the_results": {"notes": ["Band gap in PBEsol-1/2, by VASP, on the structure that r²SCAN gave: 5.32 eV, indirect, from R to a point near k = (0.47, 0.13, 0). The least direct gap is 5.35 eV, at a point near k = (0.47, 0.2, 0). Here k is in the reciprocal axes of the conventional cell.", "In plain PBEsol, the valence top's projection on the atoms' orbitals is 97% O p. Half an electron was taken from O 2p.", "The radius was scanned on a coarser k-mesh, where plain PBEsol gives a gap of 3.67 eV. With O 2p's potential cut off at 1.24, 1.45 and 1.70 Å, the gap is 5.24, 5.31 and 4.90 eV, so 1.37 Å was taken, at the peak of a curve through those.", "With the correction, the projection is 97% O p at the valence top, and 60% W d, 22% Zr d and 14% O p at the conduction bottom.", "Band gap in r²SCAN itself, by our DFT code in the ground state: 4.16 eV, indirect, from R to a point near k = (0.43, 0, 0)."]}, "run_times": {"this_calculation": ["VASP, PBEsol-1/2 ground state and band-edge search, with the coarser runs that choose the correction (44 atoms, 3×3×3 k-mesh): 31 min on 16 vCPUs (Intel Xeon)."]}}